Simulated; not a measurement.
{"formula": "Hf2TiNi3", "space_group": "Pmmn", "property": "orbital make-up of the electronic states", "method": {"name": "r²SCAN, with Löwdin's projections of the states", "program": "our DFT code", "known_error": "In our tests on 61 crystals, our DFT code and VASP agreed within 0.05 eV on a centre and 1 point on a share nine times in ten, but another choice of orbitals often changes a share by 10 to 60% of itself, and typically moves a centre by 0.1 eV, or by 0.3 for an early metal's d and 0.7 for a metal's p."}, "notes": ["Our DFT code projects the states on free atoms' orbitals, made orthogonal by Löwdin's method, and our own script averages over energy, so counts and shares are approximate.", "A shell's centre is the mean energy of the middle 80% of its filled states, over all its element's atoms, and its marks are the means around their 10% and 90% points. Its count includes its share of the bonds, so a formally empty shell has one too.", "Energies are from the Fermi level, and states are counted down to −12 eV, or −17 for Hf 5d and Ti 3d. A shell may have gaps between its marks, so its centre is a mean and needn't be a level. Weight in a distant band can pull a mark far out, and the centre too.", "Densities of states are of both spins, and are converged to about 5%, except beside narrow peaks and in dips. Those at the Fermi level are averaged over about 0.1 eV, so beside a steep edge they take in its tail.", "The rest of the states lies in shells that aren't named, such as most elements' outer s, or in no orbital, as between the atoms. Most metals' empty p shells aren't projected on, so their neighbours' counts and shares take in part of that weight.", "These states are calculated without spin–orbit coupling, which would split Hf 5d."], "structure": {"origin_choice": 2, "cell": {"a": 3.988, "b": 13.876, "c": 3.286}, "sites": [["Hf", "4e", 0.25, 0.5764, 0.2309], ["Ti", "2a", 0.25, 0.25, 0.781], ["Ni", "2b", 0.25, 0.75, 0.7198], ["Ni", "4e", 0.25, 0.118, 0.2732]], "relaxed_in": "r²SCAN", "starting_structure": "a calculated one from the Alexandria database"}, "values": {"filled_shells": {"Hf 5d": {"electrons_per_atom": 3.1, "centre_eV": -2.56, "lower_mark_eV": -4.6, "upper_mark_eV": -0.5}, "Ti 3d": {"electrons_per_atom": 3.0, "centre_eV": -2.51, "lower_mark_eV": -4.4, "upper_mark_eV": -0.5}, "Ni 3d": {"electrons_per_atom": 8.8, "centre_eV": -2.68, "lower_mark_eV": -3.8, "upper_mark_eV": -1.6}}, "states_at_the_fermi_level_per_eV_per_atom": 0.63, "mean_states_per_eV_per_atom_in_ranges_from_the_fermi_level": {"−1.5 to 0 eV": 0.65, "−0.3 to 0 eV": 0.59, "0 to 0.3 eV": 0.89, "0 to 1.5 eV": 1.07}, "shares_at_the_fermi_level_percent": {"Hf 5d": 39, "Ni 3d": 25, "Ti 3d": 22, "the rest": 15}, "states_at_the_fermi_level_per_eV_per_atom_of_its_element": {"Hf 5d": 0.73, "Ti 3d": 0.81, "Ni 3d": 0.32}}, "ground_state": {"method": "r²SCAN", "program": "our DFT code", "energy_above_hull_meV_per_atom": 15, "magnetic_order": "none"}, "notes_on_the_results": {"notes": ["Within 1.5 eV of the Fermi level the density of states, per eV and atom and averaged over about 0.1 eV, is highest (1.38) at +0.50 eV. Within 1.5 eV of the Fermi level it is lowest (0.52) at −0.50 eV."]}, "run_times": {"this_property": ["Our DFT code, r²SCAN single point with density of states (12 atoms, 297 k-points, 1,700-point k-mesh for the density of states): 48 s on 16 vCPUs (AMD EPYC)."]}}